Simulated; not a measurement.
{"formula": "IrAu2Sn4", "space_group": "C2/m", "property": "Mössbauer parameters", "of": {"nucleus": "197Au"}, "method": {"name": "r²SCAN", "program": "dft", "known_error": "Those of linear gold(I) were 11 to 38% too small, and those of square-planar gold(III) up to 1.9 mm/s off, most of all where the measured one is near zero."}, "notes": ["Spin–orbit coupling is left out, which can move the gradients at and beside Ir, Au and Sn. In our tests it moved some heavy elements' by next to nothing, and Bi's in Bi₂Se₃ by over half.", "The line was fitted to shifts from −1.47 to +2.45 mm/s, so one outside that range may be further off."], "structure": {"cell": {"a": 13.004, "b": 4.148, "c": 6.806, "beta": 119.98}, "sites": [["Ir", "2a", 0, 0, 0], ["Au", "4i", 0.2587, 0, 0.2716], ["Sn", "4i", 0.1019, 0, 0.4539], ["Sn", "4i", 0.3813, 0, 0.0383]], "relaxed_in": "r²SCAN", "starting_structure": "a calculated one from the Alexandria database"}, "values": {"sites": {"Au": {"isomer_shift_mm_per_s": null, "quadrupole_splitting_mm_per_s": -2.18, "Vzz_1e21_V_per_m2": -20.4, "asymmetry": 0.18, "Vzz_axis": "towards a neighbouring Ir"}}}, "ground_state": {"method": "r²SCAN", "program": "dft", "energy_above_hull_meV_per_atom": 31, "magnetic_order": "none"}, "notes_on_the_results": {"notes": ["The parameters are for atoms at rest. Velocities are for the γ ray of 77.3 keV. The splitting has the sign of eQVzz, for the ground level's tabulated quadrupole moment Q of +547 mb (Stone, IAEA, INDC(NDS)-0833, 2021).", "At Au the isomer shift comes out as +3.47 mm/s.", "By Löwdin's projections in the DFT code, Au's d orbitals hold 9.59 electrons, and dxy + dx²−y² − (dxz + dyz)/2 − dz² is +0.02, with z along the axis of Vzz. These counts move charge from anions to cations, so they compare only between sites with like neighbours, and to about 0.03 electron. A positive imbalance makes Vzz more positive, but uneven p orbitals, which aren't counted, often outweigh it.", "The isomer shift is against a source in Pt, from the density at the nucleus by a straight line that is fitted to the measured shifts of 12 sites. It misses those by nearly a fifth of their range, so the shift isn't given as a value."]}, "run_times": {"this_property": ["r²SCAN single point with electric field gradients (7 atoms, 2,560 k-points): 63 s on 16 vCPUs (Intel Xeon).", "r²SCAN single point with electric field gradients on a coarser k-mesh as a check (7 atoms, 1,296 k-points): 2.4 min on 4 vCPUs (Intel Xeon).", "r²SCAN single point (7 atoms, 640 k-points): 13 s on 16 vCPUs (AMD EPYC).", "Together these used 30 vCPU-minutes."]}}